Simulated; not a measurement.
{"formula": "Sr6Ge2ON", "space_group": "P2_1/c", "property": "plasma frequency and Fermi velocity", "method": {"name": "r²SCAN+rVV10", "program": "The DFT code and BoltzTraP2 26.3.1", "known_error": "In our tests on 28 metals, its plasma frequencies missed the measured ones by 13% in the median and were mostly too high, most of all in the magnets Fe and FeSn, at 1.7 and 2.6 times the measured."}, "notes": ["BoltzTraP2 interpolated the bands from 6345 irreducible k-points. The sums over the Fermi surface are at 300 K, without spin–orbit coupling. The plasma frequency is Drude's, unscreened. All electrons are taken to have one mean free path λ, which isn't calculated. Correlations that make electrons heavier are left out."], "values": {"plasma_frequency_eV": 2.11, "rms_fermi_velocity_1e5_m_per_s": 2.72, "resistivity_times_mean_free_path_1e-16_ohm_m2": 34.5, "lowest_plasma_frequency_eV": 2.07, "highest_plasma_frequency_eV": 2.17, "resistivity_times_mean_free_path_along_best_axis_1e-16_ohm_m2": 33.2, "resistivity_times_mean_free_path_along_worst_axis_1e-16_ohm_m2": 36.1}, "structure": {"cell": {"a": 7.181, "b": 7.164, "c": 12.415, "beta": 125.34}, "sites": [["Sr", "4e", 0.209, 0.0017, 0.2516], ["Sr", "4e", 0.2624, 0.7379, 0.0216], ["Sr", "4e", 0.2842, 0.2406, 0.0217], ["Ge", "4e", 0.2518, 0.0062, 0.75], ["O", "2a", 0, 0, 0], ["N", "2d", 0.5, 0, 0.5]], "relaxed_in": "r²SCAN+rVV10", "starting_structure": "a calculated one from the Alexandria database"}, "ground_state": {"method": "r²SCAN+rVV10", "program": "dft", "energy_above_hull_meV_per_atom": 4, "magnetic_order": "none"}, "notes_on_the_results": {"notes": ["The plasma frequency is 2.17 eV along b, 2.10 at 15° from the normal to the ab plane and 2.07 at 15° from a, with a root mean square of 2.11. On their own k-mesh, these sums have 0.60 states per eV and atom at the Fermi level.", "The resistivity times λ is 33.2 × 10⁻¹⁶ Ω m² along b, 34.4 at 9° from the normal to the ab plane and 36.1 at 9° from a, with a harmonic mean of 34.5."]}, "run_times": {"this_property": ["r²SCAN+rVV10 single point with band energies, 15 runs (20 atoms, 96 k-points): from 15 s (bands at 48 k-points) to 4.2 min (bands at 1,587 k-points) on 16 vCPUs, summing to 21 min.", "BoltzTraP2, band interpolation and Boltzmann transport, 5 runs (20 atoms, 9 bands): from 2 s (48 irreducible k-points) to 16 s (2,233 irreducible k-points) on 4 vCPUs (AMD EPYC), summing to 27 s.", "BoltzTraP2, band interpolation and Boltzmann transport (20 atoms, 9 bands, 6,345 irreducible k-points): 1.9 min on 32 vCPUs (Intel Xeon).", "Together these used 6.6 vCPU-hours."]}}